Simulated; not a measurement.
{"material": "W(110) on HfC(001) (rock salt structure)", "family": "metal films on conducting carbides and nitrides", "design": {"metal": "W(110)", "substrate": "HfC(001)"}, "interface": "W(110) on HfC(001) (rock salt structure)", "metal_structure": "bcc", "model": "A clean film on a clean face, at 0 K. It is strained to a common cell with at least six of its atoms to a layer, and never to a smaller one or a multiple of that, even where the two lattices match, so it usually meets the face at many different sites. The work of adhesion is the work to part them, or twice the metal's surface energy if that is less. The contact angle follows from it by the Young–Dupré equation.", "method": "r²SCAN+rVV10 with PAW at 450 eV, in the DFT code. The learned potential PET-MAD searched for the face's reconstruction and the film's placing, and DFT relaxed the lowest that it found, with the ceramic's lower half held and the film's outer layers rigid. There is no dipole correction. Each material's crystal and surface energy, and an insulator's band edges, were calculated once beforehand, and aren't among this design's timed runs.", "check_against_measurements": {"summary": "The work of adhesion was compared with published wetting, mostly read at second hand (Samsonov 1980, Xiao 1996, Nicholas 1998, Frage 2002, and others). Nearly all is of liquid drops, whose works were divided by 0.78, the median ratio of the liquids' measured tensions to the calculated surface energies. Only six pairs on these crystals were scored, too few for a verdict. Changes between Ag, Cu, Co and Ni on TiN were 0.89 J/m² off, against 1.68 for predicting none. The one change of substrate was 2.7 J/m² off, against a single doubtful angle for Co on ZrN, so the least change is supported only for a change of metal. On TiN and TiC, Ag, Cu, Co and Sn came out 0.5 to 1.2 J/m² too high. Pairs that reacted in the laboratory or were disputed were left out, though some are allowed here, such as Co on TiC. The angle was not scored, and the height is unchecked. Those six are all on the rock salt structure. Two that were found later, Cu on Mo₂C and Ag on Ti₂SnC, were missed by 0.1 and 0.2 J/m². The second was calculated to wet fully, so its value is just twice silver's surface energy. The other structures are unchecked, as are films of Sb, Bi and compounds.", "properties": {"work of adhesion": {"bar": "missed, with an error in a change of 1.30 J/m² where at most 0.45 was allowed, on 4 independent changes where 8 were needed", "least_change_taken_as_resolved": "1.5 J/m²"}}}, "work_of_adhesion_J_per_m2": 3.62, "work_to_part_J_per_m2": 3.62, "work_to_part_before_sides_relax_J_per_m2": 4.92, "work_to_part_by_PET_MAD_J_per_m2": 3.21, "contact_angle_degrees": 94, "metal_surface_energy_J_per_m2": 3.91, "ceramic_surface_energy_mean_of_both_faces_J_per_m2": 2.18, "first_layer_above_highest_ceramic_atom_angstrom": 1.62, "first_layer_to_nearest_ceramic_atom": {"W–C": {"least_angstrom": 2.19, "mean_angstrom": 2.32}, "W–Hf": {"least_angstrom": 2.69, "mean_angstrom": 2.88}}, "area_angstrom2": 42.9, "film_principal_strains": [0.0357, -0.0235], "angle_as_laid_between_film_shortest_in_plane_bond_and_face_shortest_repeat_degrees": 11.3, "k_mesh": [6, 3, 1], "structure_relaxed_by_PET_MAD": {"cell_angstrom": [[3.274, 3.274, 0.0], [-6.548, 6.548, 0.0], [0.0, 0.0, 27.033]], "elements": ["C", "C", "C", "C", "Hf", "Hf", "Hf", "Hf", "C", "C", "C", "C", "Hf", "Hf", "Hf", "Hf", "C", "C", "C", "C", "Hf", "Hf", "Hf", "Hf", "C", "C", "C", "C", "Hf", "Hf", "Hf", "Hf", "W", "W", "W", "W", "W", "W", "W", "W", "W", "W", "W", "W", "W", "W", "W", "W", "W", "W", "W", "W", "W", "W", "W", "W"], "positions_angstrom": [[-1.637, 4.911, 5.5], [-1.637, 8.185, 5.5], [-4.911, 8.185, 5.5], [1.637, 4.911, 5.5], [-3.274, 3.274, 5.581], [-3.274, 6.548, 5.581], [-0.0, 0.0, 5.581], [0.0, 3.274, 5.581], [-3.274, 3.274, 7.819], [-3.274, 6.548, 7.819], [0.0, 0.0, 7.819], [-0.0, 3.274, 7.819], [-1.637, 4.911, 7.819], [-1.637, 8.185, 7.819], [1.637, 1.637, 7.819], [1.637, 4.911, 7.819], [-1.647, 4.9, 10.083], [-4.93, 4.925, 10.133], [1.651, 1.65, 10.201], [-1.621, 1.617, 10.133], [-3.285, 3.264, 10.091], [-3.281, 6.558, 10.141], [0.015, 0.016, 10.048], [0.009, 3.267, 10.142], [-0.048, 6.498, 12.411], [-3.262, 6.487, 12.497], [3.366, 3.368, 13.19], [-0.061, 3.285, 12.498], [-1.668, 4.88, 12.289], [-4.856, 4.847, 12.361], [-4.838, 8.258, 12.456], [-1.701, 1.69, 12.362], [1.957, 3.987, 14.934], [2.627, 6.816, 14.669], [-0.135, 6.413, 14.559], [0.267, 9.174, 14.67], [-2.561, 8.504, 14.932], [4.55, 4.546, 15.099], [2.973, 2.973, 17.149], [3.512, 5.747, 17.112], [0.814, 5.223, 17.029], [1.395, 7.942, 16.968], [-1.325, 7.362, 17.029], [-0.802, 10.059, 17.112], [1.909, 4.091, 19.297], [2.455, 6.82, 19.297], [-0.273, 6.274, 19.297], [0.272, 9.002, 19.297], [-2.456, 8.457, 19.297], [4.638, 4.637, 19.297], [3.001, 3.0, 21.533], [3.546, 5.728, 21.533], [0.818, 5.182, 21.533], [1.364, 7.911, 21.533], [-1.365, 7.365, 21.533], [-0.819, 10.094, 21.533]]}, "structure_relaxed_by_DFT": {"cell_angstrom": [[3.274, 3.274, 0.0], [-6.548, 6.548, 0.0], [0.0, 0.0, 27.033]], "elements": ["C", "C", "C", "C", "Hf", "Hf", "Hf", "Hf", "C", "C", "C", "C", "Hf", "Hf", "Hf", "Hf", "C", "C", "C", "C", "Hf", "Hf", "Hf", "Hf", "C", "C", "C", "C", "Hf", "Hf", "Hf", "Hf", "W", "W", "W", "W", "W", "W", "W", "W", "W", "W", "W", "W", "W", "W", "W", "W", "W", "W", "W", "W", "W", "W", "W", "W"], "positions_angstrom": [[-1.637, 4.911, 5.5], [-1.637, 8.185, 5.5], [-4.911, 8.185, 5.5], [1.637, 4.911, 5.5], [-3.274, 3.274, 5.581], [-3.274, 6.548, 5.581], [0.0, 0.0, 5.581], [0.0, 3.274, 5.581], [-3.274, 3.274, 7.819], [-3.274, 6.548, 7.819], [0.0, 0.0, 7.819], [0.0, 3.274, 7.819], [-1.637, 4.911, 7.819], [-1.637, 8.185, 7.819], [1.637, 1.637, 7.819], [1.637, 4.911, 7.819], [-1.648, 4.9, 10.076], [-4.936, 4.931, 10.13], [1.643, 1.643, 10.189], [-1.617, 1.612, 10.13], [-3.287, 3.261, 10.096], [-3.292, 6.56, 10.14], [0.006, 0.006, 10.035], [0.012, 3.256, 10.14], [-0.048, 6.5, 12.41], [-3.258, 6.465, 12.484], [3.379, 3.379, 13.21], [-0.083, 3.29, 12.484], [-1.674, 4.874, 12.281], [-4.861, 4.834, 12.376], [-4.835, 8.261, 12.486], [-1.714, 1.687, 12.376], [1.966, 3.99, 14.95], [2.641, 6.832, 14.677], [-0.144, 6.404, 14.597], [0.284, 9.189, 14.677], [-2.557, 8.514, 14.951], [4.548, 4.548, 15.104], [2.968, 2.967, 17.142], [3.519, 5.755, 17.109], [0.823, 5.222, 17.03], [1.396, 7.944, 16.963], [-1.326, 7.371, 17.03], [-0.793, 10.067, 17.109], [1.917, 4.1, 19.292], [2.463, 6.828, 19.292], [-0.265, 6.282, 19.292], [0.28, 9.011, 19.292], [-2.448, 8.465, 19.292], [4.646, 4.645, 19.292], [3.009, 3.008, 21.528], [3.554, 5.737, 21.528], [0.826, 5.191, 21.528], [1.372, 7.919, 21.528], [-1.357, 7.374, 21.528], [-0.811, 10.102, 21.528]]}, "notes_on_the_results": {"warnings": ["The ceramic's highest atom, from which the height is taken, is one C that stands 0.78 Å higher than the top of the bare face. It needn't have risen alone."]}, "run_times": ["search of a film's placings with PET-MAD (56 atoms): 31 s on 16 vCPUs (Intel Xeon).", "r²SCAN+rVV10 relaxation of a slab, 5 runs (24 to 56 atoms): 70 to 157 s each on 16 vCPUs (AMD EPYC, Intel Xeon)."]}